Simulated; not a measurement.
{"formula": "Na3Th2NpN6", "space_group": "C2/m", "property": "refractive index and optical absorption", "method": {"name": "r²SCAN with spin–orbit coupling, by independent particles, with the shift that would give HSE06's gap without the coupling, and without excitons, local fields or phonons", "program": "dft", "known_error": "In our tests it missed 15 measured gaps of compounds of Tl, Pb or Bi by 0.4 eV on average, mostly too low, and eight refractive indices were 4% too high."}, "notes": ["Each transition is smeared by 0.1 eV, which limits how well an onset is placed.", "The remaining notes are on the crystal's structure and ground state.", "With spin–orbit coupling a gap in r²SCAN is usually too narrow, so it needn't be nearer the real one than the gap without."], "caution": "Some of these results are doubtful; see the notes after them.", "structure": {"cell": {"a": 6.226, "b": 10.84, "c": 6.015, "beta": 109.52}, "sites": [["Na", "2a", 0, 0, 0], ["Na", "4g", 0, 0.3515, 0], ["Th", "4h", 0, 0.1671, 0.5], ["Np", "2d", 0, 0.5, 0.5], ["N", "4i", 0.2581, 0, 0.6854], ["N", "8j", 0.2094, 0.3512, 0.6878]], "relaxed_in": "r²SCAN", "starting_structure": "a calculated one from the Alexandria database"}, "values": {"refractive_index_at_long_wavelengths": 2.51, "electronic_permittivity": 6.29, "refractive_index_at_589_nm": 2.88, "refractive_index_at_589_nm_by_polarisation": {"perpendicular to the ab plane": 2.44, "along a": 3.05, "along b": 3.09}, "birefringence_at_long_wavelengths": 0.467, "birefringence_at_589_nm": 0.654, "abbe_number": null, "onset_of_direct_absorption_at_1_per_μm_eV": 2.07, "onset_above_band_gap_eV": 0.09, "onset_of_direct_absorption_at_10_per_μm_eV": 2.97, "direct_absorption_at_589_nm_per_μm": 2.5, "efficiency_of_an_ideal_solar_cell_0.5_μm_thick_by_direct_absorption_percent": 19.7}, "ground_state": {"method": "r²SCAN", "program": "dft", "energy_above_hull_meV_per_atom": 36, "magnetic_order": "none"}, "notes_on_the_results": {"notes": ["Every transition is moved up by 1.37 eV, which without the coupling would make the least direct gap 2.24 eV, as in HSE06. The coupling narrows r²SCAN's least direct gap by 0.16 eV, to 0.71 eV, which the shift makes 2.07 eV. It narrows r²SCAN's band gap by 0.13 eV, and the same change turns the 2.11 eV in HSE06 into 1.98 eV.", "The absorption at 589 nm is rough: near that height above the edge, a sum on this k-mesh without the coupling is up to 80% off the converged absorption. The absorption that is given below without the coupling is the converged one.", "All polarisations reach 1 per μm together, at 2.07 eV.", "Up to 9 eV, the mean ε₂, smoothed by 0.1 eV, has peaks of 5.0 at 4.0 eV and 7.5 at 6.4 eV.", "Light of 589 nm lies above the direct gap, so the index there is the real part of a complex one, which we haven't tested and which can change fast with the wavelength. The mean index rises by 0.0838 from 656 to 486 nm, for an Abbe number of 22.4, which doesn't count, since the crystal absorbs at or near those wavelengths.", "Sunlight (AM1.5G) offers 15.0 mA/cm² above the band gap of 1.98 eV, of which a film 500 nm thick on a mirror, with no reflection at its front, absorbs 12.8 by direct transitions. With only the radiative loss of a perfect absorber with that gap, a film's efficiency would be 19.7%. That is as uncertain as the absorption near the edge.", "Without the coupling, by the same functional and shift, absorption would reach 1 per μm at 2.56 eV, which is 0.45 eV above its band gap of 2.11 eV; the spread between polarisations would be 0.11 eV; the index at 589 nm would be 2.69; a film's efficiency would be 9.9%.", "With an empty 5f shell, the real absorption can begin far under HSE06's gap. UO₃'s begins about 1 eV under it (Wei et al., Chem. Sci. 16, 6744, 2025), and uranyl salts absorb from 2.5 eV (Skrodzki et al., Sci. Rep. 8, 11629, 2018), though our HSE06 gives UO₂F₂ a gap of 5.0 eV. The shift exceeds the unshifted direct gap with the coupling, so the strength of the absorption near the edge is uncertain. r²SCAN misplaces the f levels of Np, so the transitions from or to them are unreliable.", "HSE06's own gap with the coupling is 1.88 eV, where this spectrum takes 1.98.", "The remaining notes are on the crystal's structure and ground state.", "At its size, the gap in r²SCAN is typically 20 to 40% too narrow, by our tests, and can be under half the real one."]}, "run_times": {"this_property": ["r²SCAN single point (12 atoms, 60 k-points): 16 s on 4 vCPUs (Intel Xeon).", "HSE06 single point with band energies (12 atoms, 100 k-points, bands at 4 k-points): 3.7 min on 16 vCPUs (Intel Xeon).", "r²SCAN+SOC single point with band energies (12 atoms, 100 k-points, with a search for the band edges over many further k-points): 3.4 min on 16 vCPUs (Intel Xeon).", "r²SCAN+SOC ground state and band symmetries (12 atoms, 4×4×4 k-mesh): 42 s on 16 vCPUs (Intel Xeon).", "r²SCAN+SOC single point with independent-particle optics (12 atoms, 288 k-points, 2,304-point k-mesh for the optics, 152 empty bands): 32 min on 32 vCPUs (Intel Xeon).", "r²SCAN single point with independent-particle optics (12 atoms, 288 k-points, 2,304-point k-mesh for the optics, 76 empty bands): 4.4 min on 16 vCPUs (Intel Xeon).", "r²SCAN single point with independent-particle optics (12 atoms, 192 k-points, 76 empty bands, k·p interpolation between the k-points): 42 min on 4 vCPUs (Intel Xeon).", "Together these used 23 vCPU-hours."]}}